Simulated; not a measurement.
{"material": "amorphous SiO₂ on Ge₇Sn", "family": "amorphous insulators on silicon, germanium and other cubic channels", "design": {"channel": "Ge7Sn", "host": "Si", "guest": null, "share": 0.3, "nitrogen": 0}, "what": "one periodic stack of amorphous SiO₂ and Ge₇Sn(001), with two interfaces", "formula": "Sn12Ge76O114Si49", "method": "A stack is periodic, with two abrupt interfaces on Ge₇Sn(001), and has no native oxide, interlayer, hydrogen or fixed charge. The insulator has just enough extra anions to take the electrons of the faces' cut bonds. The channel is an unstrained, ordered cell of eight atoms, and not a random alloy. The insulator was melted and quenched between the faces by the learned potential PET-MAD, with every mass set to 25 u, under restraints that keep the channel whole, its back bonds free of anions, the anions apart and the film unpolarised. Then r²SCAN relaxed it for up to about eight steps at one k-point, with the channel's inner planes held, and lined up the two sides by the potentials at their atoms. The insulator's edges are medians over 6 cells of the glass alone, which PET-MAD quenched and r²SCAN relaxed. They are from PBE0 with 1/ε∞ of exact exchange, in one snapshot of PET-MAD's zero-point and 300 K vibrations. The channel's edges are HSE06's at r²SCAN's lattice, with the valence edge raised as spin–orbit coupling raises r²SCAN's. The code is our DFT code, but for the channel's lattice and spin–orbit shift and the glass's ε∞, which are VASP's.", "check_against_measurements": {"summary": "This method failed its check, against internal photoemission from one group on 12 channels and photoemission from seven groups on silicon. Between channels, a change in the insulator's conduction edge over the channel's valence edge was 0.68 eV off (root mean square), where 0.5 was allowed and predicting no change gives 0.70. A change of insulator was 0.69 eV off for electrons, against 0.64, and 0.87 for holes, against 0.92. Without silica, both were about twice as far off as predicting no change. Against internal photoemission, the conduction edges of insulators other than silica lay 0.5 eV too low on silicon, on average, and 0.5 eV too high on germanium. Barriers for holes were 0.7 eV too high on average, and Al₂O₃'s and HfO₂'s on silicon 0.9 to 2.3 eV too high. Nine of the alloy channels weren't compared, SiGe among them. The channel's gap, which the barrier for electrons subtracts, is unchecked, as are the density, the permittivity and the bonds.", "properties": {}}, "caveats": ["The potential feels no long-range field, and it sets where the ions near the interface end up, and so the interface's dipole. Melting eight pairs again in r²SCAN moved their mean barriers by up to 0.7 eV, and the standard errors leave that out.", "A stack has a gap if r²SCAN gives it over 0.3 eV at its one k-point. The others are averaged in, and the mean is unsound if they are the majority.", "By our own rule, a cell is partly crystallised if its cations' strongest Bragg peak is over half a perfect crystal's. Glassy ones have 0.15 to 0.4 of it, and some lie between.", "The hybrid's gaps of these glasses can miss those of real films by about 2 eV either way. Silica's is 9.9 eV against a measured 8.9 (Afanas'ev and Stesmans, 2000)."], "caution": "Some of these results are doubtful; see the notes after them.", "this_stack": {"electron_barrier_ev": 5.45, "hole_barrier_ev": 4.36, "r2scan_gap_at_one_k_point_ev": 0.088}, "mean_of_all_stacks": {"electron_barrier_ev": 4.811, "hole_barrier_ev": 5.0, "percent_with_a_gap": 50.0}, "partly_crystallised": false, "strongest_bragg_peak_of_the_cations": 0.283, "mean_atom_of_the_channel_faces": {"bonds_to_insulator_anions": 1.938, "bonds_to_insulator_cations": 0.0, "bonds_along_the_face": 0.0, "share_with_under_four_bonds": 0.125}, "largest_force_left_ev_angstrom": 0.039, "quench_ps": 13.8, "structure_from_learned_potential": {"lattice_angstrom": [[11.592, 0.0, 0.0], [0.0, 11.592, 0.0], [0.0, 0.0, 33.175]], "sites_fractional": [["Ge", 0.0414, 0.0142, 0.429], ["Ge", 0.2302, 0.2338, 0.4351], ["Ge", 0.9776, 0.4528, 0.4454], ["Ge", 0.2601, 0.7577, 0.4314], ["Ge", 0.5811, 0.0442, 0.4343], ["Ge", 0.7591, 0.2477, 0.4556], ["Ge", 0.5607, 0.5262, 0.4393], ["Ge", 0.7339, 0.7534, 0.42], ["Ge", 0.1132, 0.3651, 0.394], ["Sn", 0.3927, 0.12, 0.3977], ["Ge", 0.142, 0.8781, 0.3861], ["Sn", 0.3816, 0.6016, 0.3961], ["Ge", 0.6434, 0.3672, 0.3982], ["Sn", 0.8614, 0.1176, 0.3985], ["Ge", 0.6053, 0.8816, 0.3856], ["Sn", 0.8923, 0.6139, 0.3957], ["Ge", 0.9924, 0.2466, 0.3502], ["Ge", 0.26, 0.0066, 0.3472], ["Ge", 0.0082, 0.7537, 0.3491], ["Ge", 0.2392, 0.4882, 0.3507], ["Ge", 0.5084, 0.2589, 0.3516], ["Ge", 0.7437, 0.9935, 0.3473], ["Ge", 0.4917, 0.7435, 0.3478], ["Ge", 0.7531, 0.4949, 0.3502], ["Ge", 0.125, 0.125, 0.3072], ["Ge", 0.375, 0.375, 0.3072], ["Ge", 0.125, 0.625, 0.3072], ["Ge", 0.375, 0.875, 0.3072], ["Ge", 0.625, 0.125, 0.3072], ["Ge", 0.875, 0.375, 0.3072], ["Ge", 0.625, 0.625, 0.3072], ["Ge", 0.875, 0.875, 0.3072], ["Ge", 0.0041, 0.9959, 0.265], ["Ge", 0.2459, 0.2541, 0.265], ["Ge", 0.0041, 0.4959, 0.265], ["Ge", 0.2459, 0.7541, 0.265], ["Ge", 0.5041, 0.9959, 0.265], ["Ge", 0.7459, 0.2541, 0.265], ["Ge", 0.5041, 0.4959, 0.265], ["Ge", 0.7459, 0.7541, 0.265], ["Ge", 0.125, 0.375, 0.2198], ["Sn", 0.375, 0.125, 0.2198], ["Ge", 0.125, 0.875, 0.2198], ["Sn", 0.375, 0.625, 0.2198], ["Ge", 0.625, 0.375, 0.2198], ["Sn", 0.875, 0.125, 0.2198], ["Ge", 0.625, 0.875, 0.2198], ["Sn", 0.875, 0.625, 0.2198], ["Ge", 0.0041, 0.2541, 0.1747], ["Ge", 0.2459, 0.9959, 0.1747], ["Ge", 0.0041, 0.7541, 0.1747], ["Ge", 0.2459, 0.4959, 0.1747], ["Ge", 0.5041, 0.2541, 0.1747], ["Ge", 0.7459, 0.9959, 0.1747], ["Ge", 0.5041, 0.7541, 0.1747], ["Ge", 0.7459, 0.4959, 0.1747], ["Ge", 0.125, 0.125, 0.1325], ["Ge", 0.375, 0.375, 0.1325], ["Ge", 0.125, 0.625, 0.1325], ["Ge", 0.375, 0.875, 0.1325], ["Ge", 0.625, 0.125, 0.1325], ["Ge", 0.875, 0.375, 0.1325], ["Ge", 0.625, 0.625, 0.1325], ["Ge", 0.875, 0.875, 0.1325], ["Ge", 0.0014, 0.9989, 0.0874], ["Ge", 0.2464, 0.2564, 0.0895], ["Ge", 0.9962, 0.4983, 0.0892], ["Ge", 0.2488, 0.7531, 0.0878], ["Ge", 0.4957, 0.0039, 0.0889], ["Ge", 0.7522, 0.2479, 0.087], ["Ge", 0.5067, 0.4944, 0.0886], ["Ge", 0.7345, 0.7663, 0.0897], ["Ge", 0.1206, 0.3756, 0.046], ["Sn", 0.3594, 0.1203, 0.0396], ["Ge", 0.1209, 0.873, 0.0427], ["Sn", 0.4003, 0.6438, 0.0423], ["Ge", 0.6196, 0.3621, 0.0429], ["Sn", 0.8763, 0.1193, 0.0356], ["Ge", 0.6062, 0.8799, 0.0418], ["Sn", 0.8528, 0.6256, 0.046], ["Ge", 0.0523, 0.2216, 0.995], ["Ge", 0.2169, 0.982, 0.9838], ["Ge", 0.9684, 0.7653, 0.9997], ["Ge", 0.2483, 0.5106, 0.0072], ["Ge", 0.5046, 0.2375, 0.9913], ["Ge", 0.6993, 0.0258, 0.9927], ["Ge", 0.559, 0.7229, 0.9872], ["Ge", 0.7489, 0.476, 0.9959], ["O", 0.5687, 0.1729, 0.8706], ["O", 0.2758, 0.3794, 0.5572], ["Si", 0.1792, 0.8434, 0.9029], ["Si", 0.5294, 0.6772, 0.8129], ["Si", 0.5724, 0.7497, 0.5557], ["O", 0.2241, 0.5286, 0.8485], ["O", 0.7894, 0.4243, 0.6184], ["O", 0.409, 0.9599, 0.743], ["O", 0.0831, 0.6974, 0.6215], ["Si", 0.3608, 0.8824, 0.5736], ["O", 0.2006, 0.2402, 0.732], ["O", 0.8588, 0.6826, 0.8312], ["Si", 0.9369, 0.9566, 0.563], ["Si", 0.588, 0.4861, 0.5362], ["O", 0.8976, 0.3107, 0.5597], ["O", 0.4328, 0.6197, 0.8428], ["O", 0.8026, 0.7767, 0.6975], ["O", 0.3803, 0.0119, 0.5904], ["O", 0.0901, 0.2649, 0.5253], ["Si", 0.4164, 0.8983, 0.9274], ["O", 0.3967, 0.4532, 0.6262], ["O", 0.1488, 0.7066, 0.9], ["Si", 0.7162, 0.8844, 0.6909], ["O", 0.4627, 0.2864, 0.9426], ["Si", 0.0752, 0.6506, 0.4988], ["Si", 0.7887, 0.0595, 0.8273], ["O", 0.9155, 0.0229, 0.843], ["Si", 0.6508, 0.2649, 0.8466], ["O", 0.5485, 0.48, 0.489], ["O", 0.8838, 0.1838, 0.7337], ["O", 0.2636, 0.1545, 0.8534], ["O", 0.6914, 0.2441, 0.5793], ["O", 0.214, 0.2271, 0.6537], ["O", 0.1066, 0.332, 0.8505], ["O", 0.2893, 0.1583, 0.5377], ["O", 0.8734, 0.3538, 0.4646], ["Si", 0.4681, 0.4227, 0.6682], ["O", 0.7429, 0.5858, 0.8922], ["Si", 0.141, 0.3693, 0.7409], ["Si", 0.4866, 0.8436, 0.7418], ["O", 0.4702, 0.8015, 0.5833], ["Si", 0.2676, 0.2936, 0.6922], ["O", 0.3808, 0.8365, 0.4499], ["O", 0.3501, 0.8988, 0.5247], ["Si", 0.3479, 0.3636, 0.9333], ["Si", 0.0802, 0.7121, 0.6706], ["O", 0.6723, 0.9018, 0.6438], ["O", 0.2033, 0.6793, 0.6906], ["O", 0.9538, 0.0878, 0.547], ["O", 0.9843, 0.986, 0.7346], ["O", 0.4308, 0.395, 0.7582], ["Si", 0.8261, 0.8921, 0.9319], ["Si", 0.8782, 0.5662, 0.8025], ["O", 0.8642, 0.8939, 0.5273], ["O", 0.7596, 0.5666, 0.6821], ["O", 0.0253, 0.2886, 0.948], ["Si", 0.3361, 0.097, 0.8179], ["O", 0.3838, 0.2007, 0.7898], ["Si", 0.3594, 0.5087, 0.8586], ["O", 0.6768, 0.4552, 0.9496], ["O", 0.208, 0.4219, 0.7004], ["O", 0.1605, 0.1238, 0.9773], ["O", 0.0021, 0.3759, 0.7361], ["Si", 0.6505, 0.1477, 0.5471], ["O", 0.3768, 0.4782, 0.9062], ["Si", 0.7751, 0.3562, 0.5766], ["O", 0.5395, 0.7822, 0.5087], ["O", 0.1335, 0.121, 0.449], ["O", 0.6024, 0.4033, 0.6572], ["Si", 0.4475, 0.8748, 0.4911], ["O", 0.1784, 0.6998, 0.4707], ["Si", 0.0736, 0.9712, 0.6978], ["Si", 0.2881, 0.7089, 0.728], ["Si", 0.8597, 0.0488, 0.7387], ["O", 0.4978, 0.4031, 0.5579], ["O", 0.6197, 0.1479, 0.9763], ["O", 0.4934, 0.7929, 0.7874], ["O", 0.1098, 0.6755, 0.5448], ["O", 0.8974, 0.4435, 0.9816], ["O", 0.0139, 0.9264, 0.4708], ["O", 0.308, 0.3975, 0.9784], ["O", 0.5123, 0.1458, 0.54], ["O", 0.0684, 0.2018, 0.5995], ["O", 0.4045, 0.3059, 0.6843], ["Si", 0.7363, 0.4395, 0.6642], ["O", 0.0535, 0.059, 0.6603], ["Si", 0.4434, 0.5293, 0.7478], ["O", 0.0123, 0.5278, 0.8146], ["O", 0.197, 0.6072, 0.9697], ["O", 0.3213, 0.5967, 0.7544], ["O", 0.545, 0.5854, 0.7752], ["O", 0.6742, 0.0237, 0.5685], ["O", 0.9905, 0.6909, 0.9542], ["Si", 0.0999, 0.6241, 0.9356], ["O", 0.5215, 0.9867, 0.479], ["O", 0.2462, 0.018, 0.7925], ["O", 0.3164, 0.8601, 0.8955], ["Si", 0.7591, 0.6986, 0.8646], ["O", 0.8597, 0.3915, 0.9053], ["O", 0.0518, 0.5158, 0.4869], ["O", 0.5147, 0.9662, 0.9029], ["O", 0.1048, 0.9169, 0.8703], ["O", 0.6387, 0.7155, 0.8395], ["O", 0.1806, 0.4163, 0.7832], ["O", 0.6533, 0.6453, 0.4457], ["O", 0.7891, 0.4664, 0.8081], ["O", 0.251, 0.8137, 0.5893], ["O", 0.4663, 0.5287, 0.6993], ["O", 0.2456, 0.2918, 0.9117], ["O", 0.0532, 0.8838, 0.5697], ["Si", 0.0811, 0.1895, 0.6474], ["O", 0.5801, 0.6123, 0.5556], ["O", 0.9324, 0.9732, 0.9181], ["Si", 0.4504, 0.3196, 0.7984], ["Si", 0.2287, 0.2805, 0.5262], ["Si", 0.2716, 0.947, 0.7523], ["Si", 0.9071, 0.846, 0.4851], ["Si", 0.0072, 0.015, 0.8797], ["O", 0.1468, 0.8916, 0.9479], ["O", 0.7691, 0.1967, 0.8351], ["Si", 0.124, 0.4537, 0.8264], ["O", 0.9753, 0.6338, 0.686], ["O", 0.7819, 0.0035, 0.7012], ["O", 0.4462, 0.0208, 0.8318], ["O", 0.0558, 0.8466, 0.678], ["O", 0.7188, 0.439, 0.5416], ["Si", 0.7336, 0.4527, 0.9042], ["O", 0.5859, 0.2955, 0.8046], ["O", 0.7905, 0.8033, 0.896], ["O", 0.2644, 0.3117, 0.4794], ["O", 0.6904, 0.8033, 0.5726], ["O", 0.7921, 0.026, 0.7798], ["Si", 0.3974, 0.1347, 0.568], ["O", 0.855, 0.8476, 0.9778], ["O", 0.8568, 0.9433, 0.6023], ["O", 0.797, 0.3528, 0.6951], ["O", 0.8703, 0.6192, 0.7549], ["O", 0.6764, 0.991, 0.8453], ["Si", 0.1687, 0.2308, 0.8769], ["O", 0.7123, 0.1821, 0.5026], ["O", 0.2336, 0.8112, 0.7557], ["Si", 0.3903, 0.3729, 0.5867], ["O", 0.2036, 0.9935, 0.7129], ["Si", 0.8499, 0.6473, 0.7082], ["O", 0.7175, 0.9749, 0.9427], ["Si", 0.1218, 0.767, 0.5823], ["Si", 0.9992, 0.2165, 0.5586], ["Si", 0.7191, 0.92, 0.5985], ["O", 0.3994, 0.3915, 0.8358], ["Si", 0.9585, 0.4078, 0.9389], ["O", 0.6552, 0.3774, 0.8747], ["Si", 0.5526, 0.0361, 0.8634], ["O", 0.6069, 0.8673, 0.7199], ["O", 0.9871, 0.2726, 0.6676], ["O", 0.0509, 0.5003, 0.9206], ["O", 0.4127, 0.7576, 0.7122], ["O", 0.0685, 0.1379, 0.8877], ["Si", 0.9165, 0.297, 0.7092], ["O", 0.3586, 0.9834, 0.9615], ["O", 0.4043, 0.2389, 0.5999], ["O", 0.9541, 0.7143, 0.4866], ["O", 0.4734, 0.7857, 0.948], ["O", 0.8011, 0.8532, 0.4534]]}, "structure_after_r2scan": {"lattice_angstrom": [[11.592, 0.0, 0.0], [0.0, 11.592, 0.0], [0.0, 0.0, 33.175]], "sites_fractional": [["Ge", 0.0457, 0.0147, 0.4319], ["Ge", 0.2322, 0.2318, 0.4375], ["Ge", 0.9816, 0.4594, 0.4488], ["Ge", 0.2642, 0.7561, 0.4352], ["Ge", 0.5837, 0.0519, 0.4391], ["Ge", 0.7707, 0.2505, 0.4584], ["Ge", 0.5611, 0.5232, 0.4425], ["Ge", 0.7287, 0.7532, 0.4267], ["Ge", 0.1161, 0.3671, 0.3958], ["Sn", 0.3943, 0.1181, 0.3978], ["Ge", 0.1439, 0.8754, 0.389], ["Sn", 0.3834, 0.6028, 0.3976], ["Ge", 0.6449, 0.3666, 0.4001], ["Sn", 0.867, 0.1181, 0.4], ["Ge", 0.6048, 0.884, 0.3893], ["Sn", 0.8879, 0.6173, 0.3977], ["Ge", 0.9944, 0.2491, 0.3514], ["Ge", 0.2587, 0.0051, 0.3485], ["Ge", 0.0085, 0.7535, 0.3503], ["Ge", 0.2417, 0.4891, 0.3511], ["Ge", 0.5083, 0.2591, 0.3516], ["Ge", 0.7435, 0.9933, 0.3489], ["Ge", 0.4958, 0.7459, 0.3493], ["Ge", 0.753, 0.4935, 0.3516], ["Ge", 0.125, 0.125, 0.3072], ["Ge", 0.375, 0.375, 0.3072], ["Ge", 0.125, 0.625, 0.3072], ["Ge", 0.375, 0.875, 0.3072], ["Ge", 0.625, 0.125, 0.3072], ["Ge", 0.875, 0.375, 0.3072], ["Ge", 0.625, 0.625, 0.3072], ["Ge", 0.875, 0.875, 0.3072], ["Ge", 0.0041, 0.9959, 0.265], ["Ge", 0.2459, 0.2541, 0.265], ["Ge", 0.0041, 0.4959, 0.265], ["Ge", 0.2459, 0.7541, 0.265], ["Ge", 0.5041, 0.9959, 0.265], ["Ge", 0.7459, 0.2541, 0.265], ["Ge", 0.5041, 0.4959, 0.265], ["Ge", 0.7459, 0.7541, 0.265], ["Ge", 0.125, 0.375, 0.2198], ["Sn", 0.375, 0.125, 0.2198], ["Ge", 0.125, 0.875, 0.2198], ["Sn", 0.375, 0.625, 0.2198], ["Ge", 0.625, 0.375, 0.2198], ["Sn", 0.875, 0.125, 0.2198], ["Ge", 0.625, 0.875, 0.2198], ["Sn", 0.875, 0.625, 0.2198], ["Ge", 0.0041, 0.2541, 0.1747], ["Ge", 0.2459, 0.9959, 0.1747], ["Ge", 0.0041, 0.7541, 0.1747], ["Ge", 0.2459, 0.4959, 0.1747], ["Ge", 0.5041, 0.2541, 0.1747], ["Ge", 0.7459, 0.9959, 0.1747], ["Ge", 0.5041, 0.7541, 0.1747], ["Ge", 0.7459, 0.4959, 0.1747], ["Ge", 0.125, 0.125, 0.1325], ["Ge", 0.375, 0.375, 0.1325], ["Ge", 0.125, 0.625, 0.1325], ["Ge", 0.375, 0.875, 0.1325], ["Ge", 0.625, 0.125, 0.1325], ["Ge", 0.875, 0.375, 0.1325], ["Ge", 0.625, 0.625, 0.1325], ["Ge", 0.875, 0.875, 0.1325], ["Ge", 0.0004, 0.9973, 0.0888], ["Ge", 0.2381, 0.2662, 0.0927], ["Ge", 0.99, 0.5056, 0.0914], ["Ge", 0.2539, 0.747, 0.0895], ["Ge", 0.4863, 0.0063, 0.0873], ["Ge", 0.7536, 0.2464, 0.0882], ["Ge", 0.5061, 0.4976, 0.0898], ["Ge", 0.7279, 0.772, 0.0911], ["Ge", 0.1203, 0.3911, 0.0502], ["Sn", 0.3571, 0.1541, 0.0398], ["Ge", 0.1209, 0.8646, 0.0475], ["Sn", 0.4111, 0.6502, 0.0423], ["Ge", 0.6263, 0.369, 0.0463], ["Sn", 0.8777, 0.1181, 0.0363], ["Ge", 0.5973, 0.8786, 0.0424], ["Sn", 0.8496, 0.6344, 0.0482], ["Ge", 0.0601, 0.2295, 0.0053], ["Ge", 0.2112, 0.9707, 0.9915], ["Ge", 0.9669, 0.769, 0.0031], ["Ge", 0.253, 0.5174, 0.0123], ["Ge", 0.5129, 0.2559, 0.9942], ["Ge", 0.6955, 0.0276, 0.9979], ["Ge", 0.566, 0.7278, 0.9853], ["Ge", 0.7628, 0.4751, 0.0018], ["O", 0.5647, 0.1866, 0.8743], ["O", 0.2833, 0.3765, 0.5597], ["Si", 0.1717, 0.853, 0.9079], ["Si", 0.5296, 0.6818, 0.8158], ["Si", 0.5797, 0.7513, 0.557], ["O", 0.2194, 0.5389, 0.8518], ["O", 0.7897, 0.4262, 0.6215], ["O", 0.4079, 0.964, 0.747], ["O", 0.0843, 0.705, 0.6257], ["Si", 0.367, 0.8792, 0.5761], ["O", 0.2056, 0.2446, 0.7377], ["O", 0.8596, 0.6936, 0.8342], ["Si", 0.9437, 0.958, 0.5677], ["Si", 0.5935, 0.4846, 0.538], ["O", 0.9072, 0.3151, 0.565], ["O", 0.4313, 0.6261, 0.846], ["O", 0.7998, 0.7805, 0.7016], ["O", 0.3898, 0.0091, 0.5928], ["O", 0.0975, 0.2624, 0.5294], ["Si", 0.4124, 0.9123, 0.9333], ["O", 0.396, 0.4501, 0.6298], ["O", 0.1522, 0.714, 0.9086], ["Si", 0.7146, 0.8882, 0.6932], ["O", 0.4637, 0.3028, 0.9466], ["Si", 0.0799, 0.6559, 0.5018], ["Si", 0.7833, 0.068, 0.8308], ["O", 0.9107, 0.0319, 0.8462], ["Si", 0.6514, 0.277, 0.851], ["O", 0.551, 0.4683, 0.4916], ["O", 0.881, 0.1884, 0.7373], ["O", 0.2628, 0.1606, 0.8556], ["O", 0.7016, 0.2424, 0.5826], ["O", 0.2152, 0.2225, 0.6595], ["O", 0.1063, 0.3417, 0.8552], ["O", 0.2967, 0.1559, 0.5409], ["O", 0.8806, 0.3583, 0.4689], ["Si", 0.4683, 0.4237, 0.6714], ["O", 0.7558, 0.5928, 0.8975], ["Si", 0.1416, 0.372, 0.7444], ["Si", 0.486, 0.8481, 0.7447], ["O", 0.4763, 0.7974, 0.5856], ["Si", 0.2687, 0.2949, 0.6964], ["O", 0.3869, 0.8327, 0.4529], ["O", 0.3524, 0.8938, 0.5275], ["Si", 0.344, 0.3718, 0.9357], ["Si", 0.0776, 0.7158, 0.6744], ["O", 0.6739, 0.906, 0.6463], ["O", 0.199, 0.6819, 0.6956], ["O", 0.9536, 0.0898, 0.5516], ["O", 0.9794, 0.9896, 0.7403], ["O", 0.4276, 0.4022, 0.7627], ["Si", 0.8229, 0.9007, 0.9352], ["Si", 0.8761, 0.575, 0.8058], ["O", 0.8764, 0.8848, 0.5335], ["O", 0.7564, 0.5699, 0.6852], ["O", 0.0379, 0.2814, 0.9556], ["Si", 0.3377, 0.1019, 0.8207], ["O", 0.3923, 0.205, 0.7945], ["Si", 0.3548, 0.5167, 0.8611], ["O", 0.6927, 0.4617, 0.9552], ["O", 0.2071, 0.4231, 0.7038], ["O", 0.1892, 0.1266, 0.0015], ["O", 0.0024, 0.3757, 0.741], ["Si", 0.6598, 0.1484, 0.5495], ["O", 0.3683, 0.4883, 0.9095], ["Si", 0.7811, 0.3573, 0.5793], ["O", 0.5496, 0.7933, 0.5113], ["O", 0.1366, 0.1206, 0.4532], ["O", 0.6032, 0.4034, 0.662], ["Si", 0.4503, 0.8779, 0.4934], ["O", 0.1903, 0.7053, 0.4776], ["Si", 0.068, 0.9741, 0.7029], ["Si", 0.2864, 0.7133, 0.7317], ["Si", 0.8551, 0.0538, 0.7423], ["O", 0.5074, 0.4062, 0.5637], ["O", 0.6169, 0.1518, 0.9828], ["O", 0.4966, 0.7988, 0.7908], ["O", 0.1045, 0.6835, 0.5487], ["O", 0.9092, 0.4301, 0.99], ["O", 0.0074, 0.9369, 0.475], ["O", 0.2964, 0.4038, 0.9803], ["O", 0.5214, 0.1489, 0.5439], ["O", 0.0728, 0.1997, 0.6034], ["O", 0.4058, 0.3086, 0.6897], ["Si", 0.7368, 0.4422, 0.6668], ["O", 0.0474, 0.062, 0.6659], ["Si", 0.4427, 0.5348, 0.7505], ["O", 0.0092, 0.5349, 0.8184], ["O", 0.1907, 0.6268, 0.981], ["O", 0.3214, 0.6021, 0.7585], ["O", 0.5445, 0.5895, 0.7786], ["O", 0.6825, 0.0235, 0.5707], ["O", 0.9842, 0.6878, 0.9586], ["Si", 0.1021, 0.6287, 0.9431], ["O", 0.5143, 0.9966, 0.4825], ["O", 0.2473, 0.0219, 0.7965], ["O", 0.3077, 0.8799, 0.9029], ["Si", 0.7608, 0.7038, 0.868], ["O", 0.874, 0.3974, 0.9124], ["O", 0.0579, 0.5202, 0.4905], ["O", 0.505, 0.9916, 0.9107], ["O", 0.093, 0.9192, 0.8753], ["O", 0.6369, 0.7153, 0.8448], ["O", 0.1795, 0.4224, 0.7868], ["O", 0.65, 0.6439, 0.4525], ["O", 0.7865, 0.4793, 0.8171], ["O", 0.2584, 0.8106, 0.5936], ["O", 0.4653, 0.5313, 0.7023], ["O", 0.2471, 0.2903, 0.9154], ["O", 0.0645, 0.8955, 0.5769], ["Si", 0.082, 0.1895, 0.6512], ["O", 0.5875, 0.6139, 0.5549], ["O", 0.9228, 0.9903, 0.9217], ["Si", 0.4502, 0.3285, 0.8025], ["Si", 0.236, 0.2773, 0.5285], ["Si", 0.2705, 0.9505, 0.7559], ["Si", 0.9081, 0.8478, 0.4887], ["Si", 0.0009, 0.0242, 0.8828], ["O", 0.1328, 0.9079, 0.9519], ["O", 0.7667, 0.2048, 0.8396], ["Si", 0.1219, 0.4614, 0.829], ["O", 0.9734, 0.6363, 0.6901], ["O", 0.7783, 0.0071, 0.7052], ["O", 0.444, 0.0249, 0.8376], ["O", 0.0509, 0.8481, 0.6847], ["O", 0.7245, 0.4386, 0.5444], ["Si", 0.748, 0.4595, 0.9091], ["O", 0.5865, 0.3158, 0.8104], ["O", 0.79, 0.8093, 0.9001], ["O", 0.2698, 0.3082, 0.4819], ["O", 0.6962, 0.8016, 0.5767], ["O", 0.7845, 0.0342, 0.7836], ["Si", 0.4055, 0.1331, 0.5708], ["O", 0.8616, 0.8601, 0.9812], ["O", 0.862, 0.9434, 0.6069], ["O", 0.7998, 0.3594, 0.6987], ["O", 0.8634, 0.6215, 0.7582], ["O", 0.6739, 0.0017, 0.8524], ["Si", 0.1692, 0.2366, 0.8791], ["O", 0.7221, 0.1832, 0.5055], ["O", 0.2348, 0.8146, 0.7607], ["Si", 0.3961, 0.3705, 0.5896], ["O", 0.1979, 0.9976, 0.7181], ["Si", 0.8465, 0.6505, 0.7109], ["O", 0.7092, 0.9731, 0.9482], ["Si", 0.1263, 0.7726, 0.5861], ["Si", 0.0049, 0.2171, 0.5621], ["Si", 0.7248, 0.9203, 0.601], ["O", 0.3933, 0.3962, 0.8404], ["Si", 0.9721, 0.4027, 0.9464], ["O", 0.6651, 0.381, 0.8826], ["Si", 0.5487, 0.0492, 0.8688], ["O", 0.6056, 0.872, 0.7227], ["O", 0.991, 0.2761, 0.6717], ["O", 0.0685, 0.4969, 0.9318], ["O", 0.4109, 0.7615, 0.7159], ["O", 0.0693, 0.1435, 0.8913], ["Si", 0.9176, 0.3002, 0.7123], ["O", 0.3555, 0.9812, 0.9729], ["O", 0.4093, 0.2366, 0.6035], ["O", 0.9617, 0.7187, 0.4867], ["O", 0.4709, 0.7964, 0.9504], ["O", 0.7926, 0.8513, 0.4616]]}, "definitions": "The barrier for holes is the channel's valence edge less the insulator's, and that for electrons is the insulator's conduction edge less the channel's. By our own rule, the glass's valence edge passes over one filled level for every 20 anions, which in oxides usually puts it 0.2 to 0.7 eV under the highest, and with nitrogen can put it further. Its conduction edge passes over up to as many empty levels that are spread over fewer than ten atoms.", "notes_on_the_results": {"caveats": ["The channel has next to no gap in this calculation, and any that the real one has would lower the barrier for electrons."]}, "run_times": ["r²SCAN and HSE06 on the channel's crystal in our DFT code (8 atoms): 55 s on 16 vCPUs (Intel Xeon).", "melt, quench and vibrations of the glass with PET-MAD, 6 runs (117 atoms): 2,438 to 2,602 s each on 4 vCPUs (AMD EPYC).", "r²SCAN relaxation of the glass in our DFT code, 6 runs (117 atoms): 114 to 294 s each on 16 vCPUs (AMD EPYC, Intel Xeon).", "levels of the glass in our DFT code, once with HSE06 and twice with dielectric-dependent PBE0, 6 runs (117 atoms): 205 to 374 s each on 16 vCPUs (AMD EPYC, Intel Xeon).", "melt and quench of the insulator on the channel with PET-MAD, 10 runs (251 atoms): 525 to 2,206 s each on 16 vCPUs (AMD EPYC, Intel Xeon).", "r²SCAN relaxation of the stack in our DFT code, 10 runs (251 atoms): 273 to 662 s each on 16 vCPUs (AMD EPYC, Intel Xeon)."]}